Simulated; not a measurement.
{"formula": "Ta2RhAu", "space_group": "P4/mmm", "property": "Mössbauer parameters", "of": {"nucleus": "197Au"}, "method": {"name": "r²SCAN", "program": "dft", "known_error": "Those of linear gold(I) were 11 to 38% too small, and those of square-planar gold(III) up to 1.9 mm/s off, most of all where the measured one is near zero."}, "notes": ["Spin–orbit coupling is left out, which can move the gradients at and beside Ta and Au. In our tests it moved some heavy elements' by next to nothing, and Bi's in Bi₂Se₃ by over half.", "The line was fitted to shifts from −1.47 to +2.45 mm/s, so one outside that range may be further off."], "structure": {"cell": {"a": 2.841, "c": 8.141}, "sites": [["Ta", "2g", 0, 0, 0.2345], ["Rh", "1c", 0.5, 0.5, 0], ["Au", "1d", 0.5, 0.5, 0.5]], "relaxed_in": "r²SCAN", "starting_structure": "a calculated one from the Alexandria database"}, "values": {"sites": {"Au": {"isomer_shift_mm_per_s": null, "quadrupole_splitting_mm_per_s": -2.56, "Vzz_1e21_V_per_m2": -24.2, "asymmetry": 0, "Vzz_axis": "along c"}}}, "ground_state": {"method": "r²SCAN", "program": "dft", "energy_above_hull_meV_per_atom": 72, "magnetic_order": "none"}, "notes_on_the_results": {"notes": ["The parameters are for atoms at rest. Velocities are for the γ ray of 77.3 keV. The splitting has the sign of eQVzz, for the ground level's tabulated quadrupole moment Q of +547 mb (Stone, IAEA, INDC(NDS)-0833, 2021).", "At Au the isomer shift comes out as +3.55 mm/s.", "By Löwdin's projections in the DFT code, Au's d orbitals hold 9.52 electrons, and dxy + dx²−y² − (dxz + dyz)/2 − dz² is +0.06, with z along the axis of Vzz. These counts move charge from anions to cations, so they compare only between sites with like neighbours, and to about 0.03 electron. A positive imbalance makes Vzz more positive, but uneven p orbitals, which aren't counted, often outweigh it.", "The isomer shift is against a source in Pt, from the density at the nucleus by a straight line that is fitted to the measured shifts of 12 sites. It misses those by nearly a fifth of their range, so the shift isn't given as a value."]}, "run_times": {"this_property": ["r²SCAN single point with electric field gradients (4 atoms, 15,138 k-points): 4.0 min on 4 vCPUs (Intel Xeon).", "r²SCAN single point with electric field gradients on a coarser k-mesh as a check (4 atoms, 5,600 k-points): 2.4 min on 4 vCPUs (Intel Xeon).", "r²SCAN single point (4 atoms, 3,240 k-points): 29 s on 4 vCPUs (Intel Xeon).", "Together these used 27 vCPU-minutes."]}}